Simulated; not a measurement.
{"formula": "EuThV2O8", "space_group": "I-4m2", "property": "magnetic ordering temperature, exchange couplings and magnons", "method": {"name": "r²SCAN+U (U = 5.4 eV on Eu) linear response, with a classical Monte Carlo", "program": "The DFT code and UppASD 6.0.2"}, "notes": ["The spins are turned slightly, with all the electrons free to relax, and the energy is mapped on E = −Σ J e·e over pairs of unit vectors, so a positive J favours parallel spins.", "The Curie–Weiss temperature is much rougher than an ordering temperature, and can have the wrong sign where couplings compete.", "A coupling's neighbours are the number of such pairs that an atom of its first site has, on average.", "The values leave out spin–orbit coupling.", "The remaining notes are on the crystal's structure and ground state.", "r²SCAN can make the volume of a compound of divalent Eu 5% too small.", "r²SCAN can choose the wrong magnetic order in a metal."], "caution": "Some of these results are doubtful; see the notes after them.", "values": {"curie_temperature_K": 5.7, "mean_field_temperature_K": 7.1, "curie_weiss_temperature_K": 7.1, "model_keeps_the_order": true, "magnon_bandwidth_meV": 0.75, "spin_wave_stiffness_meV_Å2": 3.6, "exchange_stiffness_pJ_per_m": 0.06, "mean_spins_with_what_they_induce_μB": {"Eu": 7.0}, "chief_couplings": [{"pair": "Eu–Eu", "distance_Å": 6.12, "neighbours": 8, "J_meV": 0.13}, {"pair": "Eu–Eu", "distance_Å": 6.47, "neighbours": 2, "J_meV": 0.26}, {"pair": "Eu–Eu", "distance_Å": 7.35, "neighbours": 4, "J_meV": 0.07}]}, "structure": {"cell": {"a": 7.353, "c": 6.466}, "sites": [["Eu", "2a", 0, 0, 0], ["Th", "2c", 0, 0.5, 0.25], ["V", "2b", 0, 0, 0.5], ["V", "2d", 0, 0.5, 0.75], ["O", "8i", 0.1845, 0, 0.6644], ["O", "8i", 0.3238, 0, 0.0756]], "relaxed_in": "r²SCAN", "starting_structure": "a calculated one, made by putting other elements into a structure from the Materials Project or the Crystallography Open Database and relaxing it with the learned potential PET-OMat"}, "ground_state": {"method": "r²SCAN", "program": "dft", "energy_above_hull_meV_per_atom": 0, "magnetic_order": "ferromagnetic"}, "notes_on_the_results": {"notes": ["Europium's couplings are weak, so they can be sensitive to the PAW data, to the U, and to the orbitals on which that acts, which here are orthogonalised pseudo-atomic ones.", "In this calculation it is an insulator, with a gap of 0.43 eV. That is judged on a k-mesh, between whose points so narrow a gap may close.", "All of one atom's couplings add up to: Eu +1.85 meV. The model fades them out between 7 and 14 Å, and each sum is of the faded ones, though the chief couplings are given whole.", "In the model this order is stable against every small turn, so no spiral, canting or other order lies lower.", "The magnons are from linear spin-wave theory without anisotropy. Their stiffness is the geometric mean of three principal values that run from 3.1 to 4.8 meV Å².", "The response is on a k-mesh of 192 points, with a smearing of 0.05 eV.", "The remaining notes are on the crystal's structure and ground state.", "r²SCAN puts europium's filled 4f states too high, which often closes a gap, and then makes its magnetic order unreliable. In that functional the crystal's electrons nearly fill whole bands, so the real one may well be a semiconductor."]}, "run_times": {"this_property": ["r²SCAN+U single point (12 atoms, 5×5×5 k-mesh, spin-polarised, light settings): 30 s on 4 vCPUs (Intel Xeon).", "r²SCAN+U single point with exchange couplings (12 atoms, 192 k-points, spin-polarised): 8.5 min on 8 vCPUs (Intel Xeon).", "UppASD, classical Heisenberg Monte Carlo temperature scan with the model's ground state and spin waves (1 spin and 30 couplings per cell, supercells of some thousands of spins): 71 s on 2 vCPUs (AMD EPYC).", "Together these used 72 vCPU-minutes."]}}